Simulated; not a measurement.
{"series": "Ions by the loss of Cl from RuH₄₋ₙClₙ, in the gas", "what_changes": "the number of H ligands that Cl replaces, n", "about": "These values are gathered from the members' own records, and the series may have further members that aren't given here. A pair of members is compared in the methods that have both. The methods disagree on it if two put it in opposite orders, each by more than any stated margin, and it's otherwise too close to tell if one is within that margin. Signs are counted likewise. A percentage is null where the mean size is within the margin. Agreement between methods doesn't show that they're right.", "quantities": [{"quantity": "the threshold at 0 K of dissociative attachment, with the electron on what is lost, in eV", "methods_and_checks": ["A threshold is the least energy that an electron has to bring for the parts at rest, with no barrier or resonance calculated, and a negative one means that the step gives out energy. Single points in PySCF, in a triple-zeta basis with diffuse functions (quadruple zeta for CCSD(T)), on ωB97X-D3(BJ) structures, with a shared spin–orbit shift and, unless the value is vertical, zero-point energy. A member may never have been made. Each ion has the lowest form that any start reached. Other isomers weren't searched for, and may lie lower. Thresholds of attachment aren't checked against measurements."], "members": [{"member": "e⁻ + RuH2Cl2 → RuH2Cl + Cl⁻", "note": "One start of RuH2Cl rearranged or fell apart, and ended 0.3 eV lower in the search's def2-SVP. The values are for the intact form.", "ωB97M-V": 0.03, "PBE0-D3(BJ)": 0.31, "r²SCAN-D4": 0.49, "B2GP-PLYP-D3(BJ)": 0.27, "CCSD(T)": 0.26}, {"member": "e⁻ + RuHCl3 → RuHCl2 + Cl⁻", "note": "The methods disagree on the spin of RuHCl3: the triplet is lower in PBE0-D3(BJ) and r²SCAN-D4, by up to 0.04 eV. The relaxed RuHCl3 is taken as the singlet in every method.", "ωB97M-V": -1.21, "PBE0-D3(BJ)": -1.1, "r²SCAN-D4": -0.92, "B2GP-PLYP-D3(BJ)": -0.9, "CCSD(T)": -1.09}, {"member": "e⁻ + RuCl4 → RuCl3 + Cl⁻", "note": "The methods disagree on the spin of RuCl4: the quintet is lower in r²SCAN-D4, by up to 0.03 eV. The relaxed RuCl4 is taken as the singlet in every method.", "ωB97M-V": -1.19, "PBE0-D3(BJ)": -1.08, "r²SCAN-D4": -0.96, "B2GP-PLYP-D3(BJ)": -0.89, "CCSD(T)": -1.13}], "agreement": {"margin": 0.05, "all methods": {"on_each_member's_sign": {"agree": 2, "disagree": 0, "too_close_to_tell": 1}, "on_each_pair's_order": {"agree": 2, "disagree": 0, "too_close_to_tell": 1}}, "PBE0-D3(BJ) against ωB97M-V": {"on_each_member's_sign": {"agree": 2, "disagree": 0, "too_close_to_tell": 1}, "on_each_pair's_order": {"agree": 2, "disagree": 0, "too_close_to_tell": 1}, "mean_difference": 0.167, "mean_absolute_difference_as_percent_of_the_mean_size": 20.6, "mean_absolute_difference_in_changes_between_members_as_percent_of_their_mean_size": 13.7}, "r²SCAN-D4 against ωB97M-V": {"on_each_member's_sign": {"agree": 2, "disagree": 0, "too_close_to_tell": 1}, "on_each_pair's_order": {"agree": 2, "disagree": 0, "too_close_to_tell": 1}, "mean_difference": 0.327, "mean_absolute_difference_as_percent_of_the_mean_size": 40.3, "mean_absolute_difference_in_changes_between_members_as_percent_of_their_mean_size": 18.5}, "B2GP-PLYP-D3(BJ) against ωB97M-V": {"on_each_member's_sign": {"agree": 2, "disagree": 0, "too_close_to_tell": 1}, "on_each_pair's_order": {"agree": 2, "disagree": 0, "too_close_to_tell": 1}, "mean_difference": 0.283, "mean_absolute_difference_as_percent_of_the_mean_size": 35.0, "mean_absolute_difference_in_changes_between_members_as_percent_of_their_mean_size": 5.6}, "CCSD(T) against ωB97M-V": {"on_each_member's_sign": {"agree": 2, "disagree": 0, "too_close_to_tell": 1}, "on_each_pair's_order": {"agree": 2, "disagree": 0, "too_close_to_tell": 1}, "mean_difference": 0.137, "mean_absolute_difference_as_percent_of_the_mean_size": 16.9, "mean_absolute_difference_in_changes_between_members_as_percent_of_their_mean_size": 13.7}}}, {"quantity": "the threshold at 0 K of dissociative ionisation, in eV", "methods_and_checks": ["A threshold is the least energy that an electron has to bring for the parts at rest, with no barrier or resonance calculated, and a negative one means that the step gives out energy. Single points in PySCF, in a triple-zeta basis with diffuse functions (quadruple zeta for CCSD(T)), on ωB97X-D3(BJ) structures, with a shared spin–orbit shift and, unless the value is vertical, zero-point energy. A member may never have been made. Each ion has the lowest form that any start reached. Other isomers weren't searched for, and may lie lower. The check that follows covers only the members that are marked as within it. On 16 measured thresholds of dissociative ionisation (of halomethanes, three hydrides and three carbonyls), ωB97M-V is off by a mean of 0.25 eV (2.1%), which passes the limit of 3% that was set beforehand, as do its trends."], "members": [{"member": "e⁻ + RuH2Cl2 → RuH2Cl⁺ (rearranged) + Cl + 2 e⁻", "note": "RuH2Cl⁺ has 1 new H–H contact at a bonding distance (0.78 Å). So this value isn't comparable with an intact ion's. The triplet of RuH2Cl⁺ lies too close to its quintet to be sure of its spin.", "ωB97M-V": 11.86, "PBE0-D3(BJ)": 11.96, "r²SCAN-D4": 12.33, "B2GP-PLYP-D3(BJ)": 11.94, "CCSD(T)": 11.97}, {"member": "e⁻ + RuHCl3 → RuHCl2⁺ + Cl + 2 e⁻", "note": "The methods disagree on the spin of RuHCl3: the triplet is lower in PBE0-D3(BJ) and r²SCAN-D4, by up to 0.04 eV. The relaxed RuHCl3 is taken as the singlet in every method.", "ωB97M-V": 12.14, "PBE0-D3(BJ)": 12.06, "r²SCAN-D4": 12.1, "B2GP-PLYP-D3(BJ)": 12.16, "CCSD(T)": 12.14}, {"member": "e⁻ + RuCl4 → RuCl3⁺ + Cl + 2 e⁻", "note": "The methods disagree on the spin of RuCl4: the quintet is lower in r²SCAN-D4, by up to 0.03 eV. The relaxed RuCl4 is taken as the singlet in every method.", "ωB97M-V": 12.09, "PBE0-D3(BJ)": 11.92, "r²SCAN-D4": 11.86, "B2GP-PLYP-D3(BJ)": 11.91, "CCSD(T)": 11.91}], "agreement": {"margin": 0.05, "all methods": {"on_each_member's_sign": {"agree": 3, "disagree": 0}, "on_each_pair's_order": {"agree": 0, "disagree": 2, "too_close_to_tell": 1}}, "PBE0-D3(BJ) against ωB97M-V": {"on_each_member's_sign": {"agree": 3, "disagree": 0}, "on_each_pair's_order": {"agree": 1, "disagree": 0, "too_close_to_tell": 2}, "mean_difference": -0.05, "mean_absolute_difference_as_percent_of_the_mean_size": 1.0, "mean_absolute_difference_in_changes_between_members_as_percent_of_their_mean_size": 96.4}, "r²SCAN-D4 against ωB97M-V": {"on_each_member's_sign": {"agree": 3, "disagree": 0}, "on_each_pair's_order": {"agree": 0, "disagree": 2, "too_close_to_tell": 1}, "mean_difference": 0.0667, "mean_absolute_difference_as_percent_of_the_mean_size": 2.1, "mean_absolute_difference_in_changes_between_members_as_percent_of_their_mean_size": 250.0}, "B2GP-PLYP-D3(BJ) against ωB97M-V": {"on_each_member's_sign": {"agree": 3, "disagree": 0}, "on_each_pair's_order": {"agree": 1, "disagree": 0, "too_close_to_tell": 2}, "mean_difference": -0.0267, "mean_absolute_difference_as_percent_of_the_mean_size": 0.8, "mean_absolute_difference_in_changes_between_members_as_percent_of_their_mean_size": 92.9}, "CCSD(T) against ωB97M-V": {"on_each_member's_sign": {"agree": 3, "disagree": 0}, "on_each_pair's_order": {"agree": 1, "disagree": 1, "too_close_to_tell": 1}, "mean_difference": -0.0233, "mean_absolute_difference_as_percent_of_the_mean_size": 0.8, "mean_absolute_difference_in_changes_between_members_as_percent_of_their_mean_size": 103.6}}}, {"quantity": "the threshold at 0 K of dissociative attachment, with the electron on what remains, in eV", "methods_and_checks": ["A threshold is the least energy that an electron has to bring for the parts at rest, with no barrier or resonance calculated, and a negative one means that the step gives out energy. Single points in PySCF, in a triple-zeta basis with diffuse functions (quadruple zeta for CCSD(T)), on ωB97X-D3(BJ) structures, with a shared spin–orbit shift and, unless the value is vertical, zero-point energy. A member may never have been made. Each ion has the lowest form that any start reached. Other isomers weren't searched for, and may lie lower. Thresholds of attachment aren't checked against measurements."], "members": [{"member": "e⁻ + RuH2Cl2 → RuH2Cl⁻ + Cl", "ωB97M-V": 1.23, "PBE0-D3(BJ)": 1.54, "r²SCAN-D4": 1.78, "B2GP-PLYP-D3(BJ)": 1.43, "CCSD(T)": 1.38}, {"member": "e⁻ + RuHCl3 → RuHCl2⁻ + Cl", "note": "The methods disagree on the spin of RuHCl3: the triplet is lower in PBE0-D3(BJ) and r²SCAN-D4, by up to 0.04 eV. The relaxed RuHCl3 is taken as the singlet in every method.", "ωB97M-V": -0.33, "PBE0-D3(BJ)": -0.01, "r²SCAN-D4": 0.32, "B2GP-PLYP-D3(BJ)": 0.08, "CCSD(T)": -0.11}, {"member": "e⁻ + RuCl4 → RuCl3⁻ + Cl", "note": "The methods disagree on the spin of RuCl4: the quintet is lower in r²SCAN-D4, by up to 0.03 eV. The relaxed RuCl4 is taken as the singlet in every method. CCSD(T) is unsure, since its triples move it by 0.84 eV for this value.", "ωB97M-V": -1.47, "PBE0-D3(BJ)": -1.15, "r²SCAN-D4": -0.76, "B2GP-PLYP-D3(BJ)": -1.04, "CCSD(T)": -1.42}], "agreement": {"margin": 0.05, "all methods": {"on_each_member's_sign": {"agree": 2, "disagree": 1}, "on_each_pair's_order": {"agree": 3, "disagree": 0}}, "PBE0-D3(BJ) against ωB97M-V": {"on_each_member's_sign": {"agree": 2, "disagree": 0, "too_close_to_tell": 1}, "on_each_pair's_order": {"agree": 3, "disagree": 0}, "mean_difference": 0.317, "mean_absolute_difference_as_percent_of_the_mean_size": 31.4, "mean_absolute_difference_in_changes_between_members_as_percent_of_their_mean_size": 0.4}, "r²SCAN-D4 against ωB97M-V": {"on_each_member's_sign": {"agree": 2, "disagree": 1}, "on_each_pair's_order": {"agree": 3, "disagree": 0}, "mean_difference": 0.637, "mean_absolute_difference_as_percent_of_the_mean_size": 63.0, "mean_absolute_difference_in_changes_between_members_as_percent_of_their_mean_size": 5.9}, "B2GP-PLYP-D3(BJ) against ωB97M-V": {"on_each_member's_sign": {"agree": 2, "disagree": 1}, "on_each_pair's_order": {"agree": 3, "disagree": 0}, "mean_difference": 0.347, "mean_absolute_difference_as_percent_of_the_mean_size": 34.3, "mean_absolute_difference_in_changes_between_members_as_percent_of_their_mean_size": 8.5}, "CCSD(T) against ωB97M-V": {"on_each_member's_sign": {"agree": 3, "disagree": 0}, "on_each_pair's_order": {"agree": 3, "disagree": 0}, "mean_difference": 0.14, "mean_absolute_difference_as_percent_of_the_mean_size": 13.9, "mean_absolute_difference_in_changes_between_members_as_percent_of_their_mean_size": 6.3}}}]}